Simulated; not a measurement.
{"formula": "ZnTe", "space_group": "P6_3mc", "property": "point defect", "of": {"defect": "Li on Zn's site", "site": ["Zn", "2b", "1/3", "2/3", 0.3752]}, "method": {"name": "r²SCAN+rVV10 supercell at one k-point, searched from several starting structures in PBEsol, corrected for its size, and set against HSE06's band edges", "program": "VASP 6.6.1, with our DFT code for the band edges and the permittivity, and pydefect 0.10.1 for the correction", "known_error": "Twenty-four acceptors' levels were 0.26 eV from measured ones on average, and mostly too deep; formation energies were 0.5 eV off for Schottky and Frenkel pairs, nearly all in halides, and a like calculation of neutral oxygen vacancies was 0.8 eV off."}, "notes": ["Only the nearest neighbours are listed, so longer bonds may be left out.", "The remaining notes are on the crystal's structure and ground state.", "A crystal with this formula and space group has been made, but this one began from another, predicted structure, and needn't have the same arrangement of atoms.", "The gap in r²SCAN+rVV10 is typically 20 to 30% too narrow, by our tests.", "With spin–orbit coupling a gap in r²SCAN+rVV10 is usually too narrow, so it needn't be nearer the real one than the gap without."], "caution": "Some of these results are doubtful; see the notes after them.", "values": {"host_band_gap_eV": 2.33, "stable_charges": [0, -1], "transition_levels": [{"charges": "0/-1", "above_valence_band_eV": 0.08, "below_conduction_band_eV": 2.25, "kind": "shallow acceptor"}], "formation_energy_with_fermi_level_at_valence_band_top_eV": {"0": 0.87, "-1": 0.95}, "formation_energy_with_fermi_level_in_mid_gap_eV": -0.21, "growth_for_these_energies": {"favours_the_defect": "most", "chemical_potentials_from_elements_at_0_K_eV": {"Li": -1.77, "Zn": -1.06}, "in_equilibrium_with": ["elemental Te", "solid Li₂Te from the Materials Project"]}}, "measured": ["Measured on ZnTe (F-43m): defect level above the valence band 60.5 meV (for Li, acceptor).", "Measured on ZnTe (F-43m): defect level above the valence band 60.6 meV (for Li, acceptor, Zn site)."], "structure": {"cell": {"a": 4.297, "c": 28.127}, "sites": [["Zn", "2a", 0, 0, 0], ["Zn", "2b", "1/3", "2/3", 0.1248], ["Zn", "2b", "1/3", "2/3", 0.3752], ["Zn", "2b", "1/3", "2/3", 0.7499], ["Te", "2a", 0, 0, 0.0936], ["Te", "2b", "1/3", "2/3", 0.2184], ["Te", "2b", "1/3", "2/3", 0.4687], ["Te", "2b", "1/3", "2/3", 0.8438]], "relaxed_in": "r²SCAN+rVV10", "starting_structure": "a guess, made by putting other elements into another crystal's structure, and relaxing or resizing it with learned potentials"}, "ground_state": {"method": "r²SCAN+rVV10", "program": "our DFT code", "energy_above_hull_meV_per_atom": 0, "magnetic_order": "none"}, "notes_on_the_results": {"notes": ["Charges from +1 to −1 were calculated, in a supercell of 112 atoms whose images lie 11.4 Å apart. There, at one mean-value k-point, away from Γ, VASP relaxed ten defect structures with PBEsol, and then, with r²SCAN+rVV10, the best at each charge that the defect held. A relaxation stops, often at its first step in the second functional, once it is predicted to gain under 4 meV more in the first or 8 meV in the second, and that gain is counted. One that runs out of steps may have up to 50 meV left. The size correction (after Kumagai and Oba) uses a static permittivity of 10.2 to 10.3 by axis. Of three sites it is on the one that is lowest at a charge of −1, by 0.00 and 0.01 eV in PBEsol. Its other charges were started only there, and on another site its levels may differ. Of the four sites that Zn has, only three were calculated.", "Aligned by the mean electrostatic potential, HSE06's valence-band top lies 0.26 eV below r²SCAN+rVV10's, and its conduction-band bottom 0.22 eV above r²SCAN+rVV10's, whose gap is 1.85 eV with the supercell's settings. These values leave out spin–orbit coupling, which narrows the ground state's gap by 0.27 eV. Unless it is said below, a deep level stays put while those edges move, so its depth changes by that edge's shift.", "The level (0/−1) is shallow: no deeper state of its hole was found by a search that began in PBEsol, and a hydrogen-like model with a calculated band mass of 0.62 free-electron masses binds it by roughly 0.081 eV.", "At a charge of −1, it has 4 Te at 2.66 Å, where Zn had 4 Te at 2.63 Å.", "With the Fermi level at the valence-band top, the formation energy is 1.06 eV at a charge of +1. By these runs that charge is never stable, and in a larger cell the defect may not keep it.", "With the Fermi level less than 1.37 eV below the conduction-band bottom its energy is below zero, so it would form until it had pushed the Fermi level back.", "Another form of this crystal is 1 meV per atom lower, so this one may be unstable to a distortion that this supercell can't hold."]}, "run_times": {"this_property": ["Our DFT code, r²SCAN single point, 2 runs (16 atoms): 14 s (27 k-points) and 42 s (162 k-points) on 4 vCPUs (AMD EPYC).", "Our DFT code, r²SCAN single point with band energies (16 atoms, 27 k-points, bands at 32 k-points): 18 s on 16 vCPUs (AMD EPYC).", "Our DFT code, r²SCAN single point with band energies (16 atoms, 27 k-points, bands at 3 k-points): 12 s on 4 vCPUs (AMD EPYC).", "Our DFT code, HSE06 single point with band energies (16 atoms, 27 k-points, bands at 1 k-point): 2.3 min on 16 vCPUs (Intel Xeon).", "Our DFT code, r²SCAN single point with band energies (16 atoms, 49 k-points, bands at 4 k-points): 15 s on 4 vCPUs (Intel Xeon).", "Our DFT code, r²SCAN DFPT Γ-point phonons, permittivity and Born charges with their ground state (16 atoms, 49 k-points, 200-point k-mesh for the density and further k-points of its own for the field's response): 2.6 min on 16 vCPUs (Intel Xeon).", "pydefect, finite-size charge corrections, 11 runs: 2 to 4 s each on 4 vCPUs (AMD EPYC), summing to 33 s.", "Its runs, timed or not, include those on the perfect crystal, and any on an element, but not those behind its hull of competing phases."]}}